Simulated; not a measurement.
{"material": "amorphous Fe₃₀Ni₃₀Co₂₈Zr₁₂", "nominal_atomic_percent": {"Co": 28.0, "Fe": 30.0, "Ni": 30.0, "Zr": 12.0}, "how_its_cells_were_made": "The learned potential PET-OMat-S 1.0 cooled 4 melts of about 100 atoms (starting temperature 1600 to 1800 K) at 12 to 42 K/ps, with its pressure corrected to DFT's, to 45% of their starting temperature, and then to 300 K in a few ps. VASP, in r²SCAN at one k-point, with collinear spin from a ferromagnetic start, then relaxed each glass's atoms and volume at 0 K. So fast a quench leaves more disorder than a real glass has, and the composition may really crystallise or unmix.", "cell": "Number 4 of 4. One cell's values scatter about the glass's.", "atoms_in_the_cell": {"Co": 28, "Fe": 30, "Ni": 30, "Zr": 12}, "structure": {"method": "A learned potential's quench, relaxed in r²SCAN by VASP.", "cubic_cell_side_angstrom": 10.782, "positions_angstrom": {"Co": [[8.04, 5.48, 2.1], [8.04, 3.15, 1.91], [0.94, 2.36, 0.84], [7.81, 6.9, 6.41], [6.05, 3.33, 7.06], [0.58, 0.37, 4.5], [2.76, 5.25, 10.02], [2.76, 7.74, 9.81], [3.96, 5.38, 3.02], [6.21, 8.26, 4.87], [4.16, 10.04, 10.01], [8.67, 4.01, 3.98], [0.43, 8.57, 2.8], [10.59, 9.33, 0.71], [1.52, 7.66, 7.42], [7.64, 0.91, 2.65], [4.82, 8.31, 0.53], [0.65, 4.33, 10.43], [6.31, 1.06, 6.96], [4.61, 10.54, 7.56], [4.72, 8.22, 8.5], [3.41, 6.49, 1.06], [7.56, 1.49, 0.23], [9.82, 4.11, 8.47], [2.18, 8.61, 1.17], [5.83, 2.47, 1.61], [2.08, 2.22, 5.49], [0.17, 2.11, 9.36]], "Fe": [[7.39, 4.96, 8.21], [8.24, 10.06, 0.83], [0.71, 6.08, 8.86], [1.47, 2.44, 3.09], [2.44, 9.38, 3.68], [3.34, 1.75, 1.34], [4.02, 3.04, 3.24], [9.93, 0.92, 0.66], [4.55, 4.26, 8.66], [9.69, 10.71, 9.27], [9.12, 1.18, 4.77], [2.77, 10.76, 6.0], [4.48, 4.17, 0.66], [9.59, 5.0, 6.36], [0.01, 3.34, 4.89], [5.77, 6.25, 1.78], [6.45, 9.09, 6.87], [0.51, 8.44, 9.46], [6.77, 2.42, 4.48], [4.65, 9.96, 4.66], [7.06, 4.85, 5.53], [10.43, 1.87, 7.02], [8.97, 8.37, 10.04], [8.43, 0.19, 6.92], [3.26, 6.19, 7.93], [5.21, 6.3, 9.92], [5.32, 0.81, 3.1], [0.99, 6.55, 0.79], [2.11, 6.85, 3.2], [4.23, 7.92, 2.95]], "Ni": [[1.03, 8.29, 5.07], [1.94, 4.5, 4.01], [9.05, 7.84, 1.97], [3.77, 10.18, 1.84], [2.63, 9.53, 8.17], [9.35, 3.2, 0.02], [6.81, 4.02, 10.58], [2.25, 4.3, 1.57], [1.24, 0.11, 2.09], [10.49, 4.22, 2.03], [8.42, 2.93, 6.26], [3.01, 0.83, 3.71], [5.79, 0.05, 0.86], [7.04, 7.38, 8.73], [6.93, 10.73, 4.91], [9.25, 6.56, 8.35], [4.64, 1.64, 5.32], [8.81, 8.8, 7.69], [3.82, 2.27, 7.43], [7.76, 6.7, 3.94], [9.97, 2.01, 2.78], [5.45, 6.21, 4.52], [1.39, 5.86, 5.9], [5.55, 6.24, 7.13], [7.13, 7.54, 0.38], [9.67, 10.37, 2.75], [1.85, 1.15, 7.91], [10.22, 7.27, 6.39], [6.19, 4.32, 3.17], [2.66, 2.82, 9.87]], "Zr": [[3.63, 7.86, 5.84], [4.04, 4.4, 5.68], [10.35, 6.13, 3.79], [8.97, 8.95, 4.8], [9.11, 5.73, 10.69], [0.3, 9.97, 6.98], [6.67, 9.0, 2.57], [6.8, 9.97, 9.34], [8.07, 2.23, 8.73], [1.59, 3.87, 7.62], [1.76, 0.09, 10.26], [5.04, 1.81, 9.73]]}}, "density": {"method": "The volume that VASP's r²SCAN gave after the learned potential's quench.", "known_error": "Against 31 measured amorphous metals it was 3% high on average, and its root-mean-square error in a change was 9%.", "g_per_cm3": 8.19}}